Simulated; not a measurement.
{"series": "on aminated monoclinic HfO₂(001), with 3.8 bridging NH₂ and 3.8 bridging OH per nm²: HfL₄ binds at N–H and loses L as HL", "what_changes": "the ligand L", "about": "These values are gathered from the members' own records, and the series may have further members that aren't given here. A pair of members is compared in the methods that have both. The methods disagree on it if two put it in opposite orders, each by more than any stated margin, and it's otherwise too close to tell if one is within that margin. Signs are counted likewise. A percentage is null where the mean size is within the margin. Agreement between methods doesn't show that they're right.", "quantities": [{"quantity": "the barrier from the lowest earlier minimum on the surface to the saddle, in eV", "methods_and_checks": ["Plane-wave PAW DFT on slabs in the DFT code, with no zero-point terms. A learned potential proposed the structures, r²SCAN+rVV10 converged them, and any other method is a single point on those. This sort of step missed our check against measurements. Against 4 measured apparent activation energies, of silanes with silica's OH and of water with Al–CH₃, with zero-point terms added, r²SCAN+rVV10 was off by 0.27 eV on average (31% of their mean size), and too low in 2. On the same structures the error was 0.26 eV (30%) in HSE06-D3(BJ), 0.28 eV (33%) in rev-vdW-DF2, 0.48 eV (56%) in RPBE. Of 5 differences over 0.3 eV between those cases, r²SCAN+rVV10 had the right sign in 3, and was off by 0.45 eV (55%) on average. One reference was measured in supercritical CO₂, and one is our slope through two measured rates. No barrier of a metal precursor, or on a nitride, was checked. As a rough test of energies, one molecule's ligand exchanges in r²SCAN+rVV10 released this share of a whole cycle's measured heat, which includes the film's condensation: 72% for Al₂O₃. RPBE has no dispersion term, so can put a state that dispersion binds, as it does a large adsorbed molecule, far too high. The methods' agreement is therefore also counted without it."], "members": [{"member": "Cl", "r²SCAN+rVV10": 1.44, "HSE06-D3(BJ)": 1.47, "rev-vdW-DF2": 1.45, "RPBE": 1.8, "ωB97M-V": 1.54}, {"member": "NMe₂", "r²SCAN+rVV10": 0.61, "HSE06-D3(BJ)": 0.61, "rev-vdW-DF2": 0.55, "RPBE": 0.53, "ωB97M-V": 0.8}], "agreement": {"margin": 0.03, "all methods but RPBE": {"on_each_member's_sign": {"agree": 2, "disagree": 0}, "on_each_pair's_order": {"agree": 1, "disagree": 0}}, "all methods": {"on_each_member's_sign": {"agree": 2, "disagree": 0}, "on_each_pair's_order": {"agree": 1, "disagree": 0}}, "HSE06-D3(BJ) against r²SCAN+rVV10": {"on_each_member's_sign": {"agree": 2, "disagree": 0}, "on_each_pair's_order": {"agree": 1, "disagree": 0}, "mean_difference": 0.015, "mean_absolute_difference_as_percent_of_the_mean_size": 1.5, "mean_absolute_difference_in_changes_between_members_as_percent_of_their_mean_size": 3.6}, "rev-vdW-DF2 against r²SCAN+rVV10": {"on_each_member's_sign": {"agree": 2, "disagree": 0}, "on_each_pair's_order": {"agree": 1, "disagree": 0}, "mean_difference": -0.025, "mean_absolute_difference_as_percent_of_the_mean_size": 3.4, "mean_absolute_difference_in_changes_between_members_as_percent_of_their_mean_size": 8.4}, "ωB97M-V against r²SCAN+rVV10": {"on_each_member's_sign": {"agree": 2, "disagree": 0}, "on_each_pair's_order": {"agree": 1, "disagree": 0}, "mean_difference": 0.145, "mean_absolute_difference_as_percent_of_the_mean_size": 14.1, "mean_absolute_difference_in_changes_between_members_as_percent_of_their_mean_size": 10.8}, "RPBE against r²SCAN+rVV10": {"on_each_member's_sign": {"agree": 2, "disagree": 0}, "on_each_pair's_order": {"agree": 1, "disagree": 0}, "mean_difference": 0.14, "mean_absolute_difference_as_percent_of_the_mean_size": 21.5, "mean_absolute_difference_in_changes_between_members_as_percent_of_their_mean_size": 53.0}}}, {"quantity": "the largest rise on the whole way from the reactants to the products, any desorption included, in eV", "methods_and_checks": ["Plane-wave PAW DFT on slabs in the DFT code, with no zero-point terms. A learned potential proposed the structures, r²SCAN+rVV10 converged them, and any other method is a single point on those. This sort of step missed our check against measurements. Against 4 measured apparent activation energies, of silanes with silica's OH and of water with Al–CH₃, with zero-point terms added, r²SCAN+rVV10 was off by 0.27 eV on average (31% of their mean size), and too low in 2. On the same structures the error was 0.26 eV (30%) in HSE06-D3(BJ), 0.28 eV (33%) in rev-vdW-DF2, 0.48 eV (56%) in RPBE. Of 5 differences over 0.3 eV between those cases, r²SCAN+rVV10 had the right sign in 3, and was off by 0.45 eV (55%) on average. One reference was measured in supercritical CO₂, and one is our slope through two measured rates. No barrier of a metal precursor, or on a nitride, was checked. As a rough test of energies, one molecule's ligand exchanges in r²SCAN+rVV10 released this share of a whole cycle's measured heat, which includes the film's condensation: 72% for Al₂O₃. RPBE has no dispersion term, so can put a state that dispersion binds, as it does a large adsorbed molecule, far too high. The methods' agreement is therefore also counted without it."], "members": [{"member": "Cl", "r²SCAN+rVV10": 1.44, "HSE06-D3(BJ)": 1.47, "rev-vdW-DF2": 1.45, "RPBE": 1.8, "ωB97M-V": 1.54}, {"member": "NMe₂", "r²SCAN+rVV10": 0.61, "HSE06-D3(BJ)": 0.61, "rev-vdW-DF2": 0.55, "RPBE": 2.64, "ωB97M-V": 0.8}], "agreement": {"margin": 0.03, "all methods but RPBE": {"on_each_member's_sign": {"agree": 2, "disagree": 0}, "on_each_pair's_order": {"agree": 1, "disagree": 0}}, "all methods": {"on_each_member's_sign": {"agree": 2, "disagree": 0}, "on_each_pair's_order": {"agree": 0, "disagree": 1}}, "HSE06-D3(BJ) against r²SCAN+rVV10": {"on_each_member's_sign": {"agree": 2, "disagree": 0}, "on_each_pair's_order": {"agree": 1, "disagree": 0}, "mean_difference": 0.015, "mean_absolute_difference_as_percent_of_the_mean_size": 1.5, "mean_absolute_difference_in_changes_between_members_as_percent_of_their_mean_size": 3.6}, "rev-vdW-DF2 against r²SCAN+rVV10": {"on_each_member's_sign": {"agree": 2, "disagree": 0}, "on_each_pair's_order": {"agree": 1, "disagree": 0}, "mean_difference": -0.025, "mean_absolute_difference_as_percent_of_the_mean_size": 3.4, "mean_absolute_difference_in_changes_between_members_as_percent_of_their_mean_size": 8.4}, "ωB97M-V against r²SCAN+rVV10": {"on_each_member's_sign": {"agree": 2, "disagree": 0}, "on_each_pair's_order": {"agree": 1, "disagree": 0}, "mean_difference": 0.145, "mean_absolute_difference_as_percent_of_the_mean_size": 14.1, "mean_absolute_difference_in_changes_between_members_as_percent_of_their_mean_size": 10.8}, "RPBE against r²SCAN+rVV10": {"on_each_member's_sign": {"agree": 2, "disagree": 0}, "on_each_pair's_order": {"agree": 0, "disagree": 1}, "mean_difference": 1.2, "mean_absolute_difference_as_percent_of_the_mean_size": 116.6, "mean_absolute_difference_in_changes_between_members_as_percent_of_their_mean_size": 201.2}}}, {"quantity": "the saddle's energy from the gas, in eV", "methods_and_checks": ["Plane-wave PAW DFT on slabs in the DFT code, with no zero-point terms. A learned potential proposed the structures, r²SCAN+rVV10 converged them, and any other method is a single point on those. This sort of step missed our check against measurements. Against 4 measured apparent activation energies, of silanes with silica's OH and of water with Al–CH₃, with zero-point terms added, r²SCAN+rVV10 was off by 0.27 eV on average (31% of their mean size), and too low in 2. On the same structures the error was 0.26 eV (30%) in HSE06-D3(BJ), 0.28 eV (33%) in rev-vdW-DF2, 0.48 eV (56%) in RPBE. Of 5 differences over 0.3 eV between those cases, r²SCAN+rVV10 had the right sign in 3, and was off by 0.45 eV (55%) on average. One reference was measured in supercritical CO₂, and one is our slope through two measured rates. No barrier of a metal precursor, or on a nitride, was checked. As a rough test of energies, one molecule's ligand exchanges in r²SCAN+rVV10 released this share of a whole cycle's measured heat, which includes the film's condensation: 72% for Al₂O₃. RPBE has no dispersion term, so can put a state that dispersion binds, as it does a large adsorbed molecule, far too high. The methods' agreement is therefore also counted without it."], "members": [{"member": "Cl", "r²SCAN+rVV10": -0.95, "HSE06-D3(BJ)": -1.18, "rev-vdW-DF2": -0.5, "RPBE": 1.49, "ωB97M-V": -1.06}, {"member": "NMe₂", "r²SCAN+rVV10": -0.94, "HSE06-D3(BJ)": -1.06, "rev-vdW-DF2": -0.41, "RPBE": 2.64, "ωB97M-V": -1.06}], "agreement": {"margin": 0.03, "all methods but RPBE": {"on_each_member's_sign": {"agree": 2, "disagree": 0}, "on_each_pair's_order": {"agree": 0, "disagree": 0, "too_close_to_tell": 1}}, "all methods": {"on_each_member's_sign": {"agree": 0, "disagree": 2}, "on_each_pair's_order": {"agree": 0, "disagree": 0, "too_close_to_tell": 1}}, "HSE06-D3(BJ) against r²SCAN+rVV10": {"on_each_member's_sign": {"agree": 2, "disagree": 0}, "on_each_pair's_order": {"agree": 0, "disagree": 0, "too_close_to_tell": 1}, "mean_difference": -0.175, "mean_absolute_difference_as_percent_of_the_mean_size": 18.5, "mean_absolute_difference_in_changes_between_members_as_percent_of_their_mean_size": null}, "rev-vdW-DF2 against r²SCAN+rVV10": {"on_each_member's_sign": {"agree": 2, "disagree": 0}, "on_each_pair's_order": {"agree": 0, "disagree": 0, "too_close_to_tell": 1}, "mean_difference": 0.49, "mean_absolute_difference_as_percent_of_the_mean_size": 51.9, "mean_absolute_difference_in_changes_between_members_as_percent_of_their_mean_size": null}, "ωB97M-V against r²SCAN+rVV10": {"on_each_member's_sign": {"agree": 2, "disagree": 0}, "on_each_pair's_order": {"agree": 0, "disagree": 0, "too_close_to_tell": 1}, "mean_difference": -0.115, "mean_absolute_difference_as_percent_of_the_mean_size": 12.2, "mean_absolute_difference_in_changes_between_members_as_percent_of_their_mean_size": null}, "RPBE against r²SCAN+rVV10": {"on_each_member's_sign": {"agree": 0, "disagree": 2}, "on_each_pair's_order": {"agree": 0, "disagree": 0, "too_close_to_tell": 1}, "mean_difference": 3.01, "mean_absolute_difference_as_percent_of_the_mean_size": 318.5, "mean_absolute_difference_in_changes_between_members_as_percent_of_their_mean_size": null}}}, {"quantity": "the adsorption energy, in eV", "methods_and_checks": ["Plane-wave PAW DFT on slabs in the DFT code, with no zero-point terms. A learned potential proposed the structures, r²SCAN+rVV10 converged them, and any other method is a single point on those. This sort of step missed our check against measurements. Against 4 measured apparent activation energies, of silanes with silica's OH and of water with Al–CH₃, with zero-point terms added, r²SCAN+rVV10 was off by 0.27 eV on average (31% of their mean size), and too low in 2. On the same structures the error was 0.26 eV (30%) in HSE06-D3(BJ), 0.28 eV (33%) in rev-vdW-DF2, 0.48 eV (56%) in RPBE. Of 5 differences over 0.3 eV between those cases, r²SCAN+rVV10 had the right sign in 3, and was off by 0.45 eV (55%) on average. One reference was measured in supercritical CO₂, and one is our slope through two measured rates. No barrier of a metal precursor, or on a nitride, was checked. As a rough test of energies, one molecule's ligand exchanges in r²SCAN+rVV10 released this share of a whole cycle's measured heat, which includes the film's condensation: 72% for Al₂O₃. RPBE has no dispersion term, so can put a state that dispersion binds, as it does a large adsorbed molecule, far too high. The methods' agreement is therefore also counted without it."], "members": [{"member": "Cl", "r²SCAN+rVV10": -2.4, "HSE06-D3(BJ)": -2.65, "rev-vdW-DF2": -1.95, "RPBE": -0.31, "ωB97M-V": -2.6}, {"member": "NMe₂", "r²SCAN+rVV10": -1.54, "HSE06-D3(BJ)": -1.67, "rev-vdW-DF2": -0.96, "RPBE": 2.11, "ωB97M-V": -1.86}], "agreement": {"margin": 0.03, "all methods but RPBE": {"on_each_member's_sign": {"agree": 2, "disagree": 0}, "on_each_pair's_order": {"agree": 1, "disagree": 0}}, "all methods": {"on_each_member's_sign": {"agree": 1, "disagree": 1}, "on_each_pair's_order": {"agree": 1, "disagree": 0}}, "HSE06-D3(BJ) against r²SCAN+rVV10": {"on_each_member's_sign": {"agree": 2, "disagree": 0}, "on_each_pair's_order": {"agree": 1, "disagree": 0}, "mean_difference": -0.19, "mean_absolute_difference_as_percent_of_the_mean_size": 9.6, "mean_absolute_difference_in_changes_between_members_as_percent_of_their_mean_size": 14.0}, "rev-vdW-DF2 against r²SCAN+rVV10": {"on_each_member's_sign": {"agree": 2, "disagree": 0}, "on_each_pair's_order": {"agree": 1, "disagree": 0}, "mean_difference": 0.515, "mean_absolute_difference_as_percent_of_the_mean_size": 26.1, "mean_absolute_difference_in_changes_between_members_as_percent_of_their_mean_size": 15.1}, "ωB97M-V against r²SCAN+rVV10": {"on_each_member's_sign": {"agree": 2, "disagree": 0}, "on_each_pair's_order": {"agree": 1, "disagree": 0}, "mean_difference": -0.26, "mean_absolute_difference_as_percent_of_the_mean_size": 13.2, "mean_absolute_difference_in_changes_between_members_as_percent_of_their_mean_size": 14.0}, "RPBE against r²SCAN+rVV10": {"on_each_member's_sign": {"agree": 1, "disagree": 1}, "on_each_pair's_order": {"agree": 1, "disagree": 0}, "mean_difference": 2.87, "mean_absolute_difference_as_percent_of_the_mean_size": 145.7, "mean_absolute_difference_in_changes_between_members_as_percent_of_their_mean_size": 181.4}}}, {"quantity": "the reaction energy, in eV", "methods_and_checks": ["Plane-wave PAW DFT on slabs in the DFT code, with no zero-point terms. A learned potential proposed the structures, r²SCAN+rVV10 converged them, and any other method is a single point on those. This sort of step missed our check against measurements. Against 4 measured apparent activation energies, of silanes with silica's OH and of water with Al–CH₃, with zero-point terms added, r²SCAN+rVV10 was off by 0.27 eV on average (31% of their mean size), and too low in 2. On the same structures the error was 0.26 eV (30%) in HSE06-D3(BJ), 0.28 eV (33%) in rev-vdW-DF2, 0.48 eV (56%) in RPBE. Of 5 differences over 0.3 eV between those cases, r²SCAN+rVV10 had the right sign in 3, and was off by 0.45 eV (55%) on average. One reference was measured in supercritical CO₂, and one is our slope through two measured rates. No barrier of a metal precursor, or on a nitride, was checked. As a rough test of energies, one molecule's ligand exchanges in r²SCAN+rVV10 released this share of a whole cycle's measured heat, which includes the film's condensation: 72% for Al₂O₃. RPBE has no dispersion term, so can put a state that dispersion binds, as it does a large adsorbed molecule, far too high. The methods' agreement is therefore also counted without it."], "members": [{"member": "Cl", "r²SCAN+rVV10": -0.97, "HSE06-D3(BJ)": -1.26, "rev-vdW-DF2": -0.65, "RPBE": 0.6, "ωB97M-V": -1.18}, {"member": "NMe₂", "note": "In RPBE another of its products lies lower.", "r²SCAN+rVV10": -1.32, "HSE06-D3(BJ)": -1.53, "rev-vdW-DF2": -0.87, "RPBE": 1.12, "ωB97M-V": -1.56}], "agreement": {"margin": 0.03, "all methods but RPBE": {"on_each_member's_sign": {"agree": 2, "disagree": 0}, "on_each_pair's_order": {"agree": 1, "disagree": 0}}, "all methods": {"on_each_member's_sign": {"agree": 0, "disagree": 2}, "on_each_pair's_order": {"agree": 0, "disagree": 1}}, "HSE06-D3(BJ) against r²SCAN+rVV10": {"on_each_member's_sign": {"agree": 2, "disagree": 0}, "on_each_pair's_order": {"agree": 1, "disagree": 0}, "mean_difference": -0.25, "mean_absolute_difference_as_percent_of_the_mean_size": 21.8, "mean_absolute_difference_in_changes_between_members_as_percent_of_their_mean_size": 22.9}, "rev-vdW-DF2 against r²SCAN+rVV10": {"on_each_member's_sign": {"agree": 2, "disagree": 0}, "on_each_pair's_order": {"agree": 1, "disagree": 0}, "mean_difference": 0.385, "mean_absolute_difference_as_percent_of_the_mean_size": 33.6, "mean_absolute_difference_in_changes_between_members_as_percent_of_their_mean_size": 37.1}, "ωB97M-V against r²SCAN+rVV10": {"on_each_member's_sign": {"agree": 2, "disagree": 0}, "on_each_pair's_order": {"agree": 1, "disagree": 0}, "mean_difference": -0.225, "mean_absolute_difference_as_percent_of_the_mean_size": 19.7, "mean_absolute_difference_in_changes_between_members_as_percent_of_their_mean_size": 8.6}, "RPBE against r²SCAN+rVV10": {"on_each_member's_sign": {"agree": 0, "disagree": 2}, "on_each_pair's_order": {"agree": 0, "disagree": 1}, "mean_difference": 2.0, "mean_absolute_difference_as_percent_of_the_mean_size": 175.1, "mean_absolute_difference_in_changes_between_members_as_percent_of_their_mean_size": 248.6}}}]}